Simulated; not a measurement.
{"formula": "FePd12Cu6", "space_group": "R-3", "property": "orbital make-up of the electronic states", "method": {"name": "r²SCAN, with Löwdin's projections of the states", "program": "our DFT code", "known_error": "In our tests on 61 crystals, our DFT code and VASP agreed within 0.05 eV on a centre and 1 point on a share nine times in ten, but another choice of orbitals often changes a share by 10 to 60% of itself, and typically moves a centre by 0.1 eV, or by 0.3 for an early metal's d and 0.7 for a metal's p."}, "notes": ["Our DFT code projects the states on free atoms' orbitals, made orthogonal by Löwdin's method, and our own script averages over energy, so counts and shares are approximate.", "A shell's centre is the mean energy of the middle 80% of its filled states, over all its element's atoms, and its marks are the means around their 10% and 90% points. Its count includes its share of the bonds, so a formally empty shell has one too.", "Energies are from the Fermi level, and states are counted down to −12 eV. A shell may have gaps between its marks, so its centre is a mean and needn't be a level. Weight in a distant band can pull a mark far out, and the centre too.", "Densities of states are of both spins, and are converged to about 5%, except beside narrow peaks and in dips. Those at the Fermi level are averaged over about 0.1 eV, so beside a steep edge they take in its tail.", "The rest of the states lies in shells that aren't named, such as most elements' outer s, or in no orbital, as between the atoms. Most metals' empty p shells aren't projected on, so their neighbours' counts and shares take in part of that weight.", "The remaining notes are on the crystal's structure and ground state.", "r²SCAN puts the magnetic metals Cr, Fe and Co too low in energy beside many of their compounds, so one that has been made can seem unstable, most of all where that element is among its competing phases.", "r²SCAN can give a metal moments that are too large, or that the real one lacks, and can choose the wrong order."], "structure": {"cell": {"a": 11.725, "c": 6.622}, "sites": [["Fe", "3a", 0, 0, 0], ["Pd", "18f", 0.0148, 0.141, 0.6669], ["Pd", "18f", 0.0683, 0.561, 0.6706], ["Cu", "18f", 0.0348, 0.2811, 0.3307]], "relaxed_in": "r²SCAN", "starting_structure": "a calculated one from the Alexandria database"}, "values": {"filled_shells": {"Fe 3d": {"electrons_per_atom": 6.3, "centre_eV": -4.1, "lower_mark_eV": -5.4, "upper_mark_eV": -1.3}, "Pd 4d": {"electrons_per_atom": 9.4, "centre_eV": -2.69, "lower_mark_eV": -4.8, "upper_mark_eV": -0.6}, "Cu 3d": {"electrons_per_atom": 9.8, "centre_eV": -2.15, "lower_mark_eV": -3.8, "upper_mark_eV": -0.9}}, "states_at_the_fermi_level_per_eV_per_atom": 0.59, "mean_states_per_eV_per_atom_in_ranges_from_the_fermi_level": {"−1.5 to 0 eV": 1.72, "−0.3 to 0 eV": 0.91, "0 to 0.3 eV": 0.46, "0 to 1.5 eV": 0.42}, "shares_at_the_fermi_level_percent": {"Pd 4d": 71, "Cu 3d": 10, "Fe 3d": 5, "the rest": 14}, "states_at_the_fermi_level_per_eV_per_atom_of_its_element": {"Fe 3d": 0.58, "Pd 4d": 0.66, "Cu 3d": 0.18}}, "ground_state": {"method": "r²SCAN", "program": "our DFT code", "energy_above_hull_meV_per_atom": 31, "magnetic_order": "ferromagnetic"}, "notes_on_the_results": {"notes": ["Within 1.5 eV of the Fermi level the density of states, per eV and atom and averaged over about 0.1 eV, is highest (2.29) at the lower end of that range. Within 1.5 eV of the Fermi level it is lowest (0.27) at the upper end of that range."]}, "run_times": {"this_property": ["Our DFT code, r²SCAN single point with density of states (19 atoms, 7×7×7 k-mesh, 12×12×12 k-mesh for the density of states, spin-polarised): 2.1 min on 16 vCPUs (AMD EPYC)."]}}